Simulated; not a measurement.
{"formula": "LaScGa2Al2", "space_group": "P-3m1", "property": "relaxed structure and formation energy", "method": {"name": "r²SCAN", "program": "dft", "known_error": "On alloys and other crystals with few anions or none in our tests, it missed measured formation enthalpies by 0.05 eV per atom and volumes by 1.5% on average. Its competing phases and elements may have used any of our builds. Put on one zero, their energies agreed within 0.13 meV per atom in nine of ten, but about one magnetic run in fifty ended in another state."}, "notes": ["The hull is built from a list of measured and predicted phases of these elements, in the same method. Most of those were relaxed by a learned potential and then loosely by DFT, which in a few left the potential's cell as it was.", "In our tests the cohesive energies of 22 transition metals missed by 0.4 eV per atom on average, and a compound carries its elements' errors in proportion.", "The states at the Fermi level are averaged over about 0.1 eV.", "Our list of phases has no other structure of this formula, so none was compared."], "values": {"formation_energy_eV_per_atom": -0.61, "energy_above_hull_meV_per_atom": 65, "cohesive_energy_eV_per_atom": 4.08, "band_gap_eV": 0.0, "states_at_fermi_level_per_eV_per_atom": 0.54, "unenhanced_sommerfeld_coefficient_mJ_per_K2_per_mol_of_atoms": 1.27, "density_g_per_cm3": 5.06, "volume_Å3_per_atom": 20.64, "magnetic_order": "none", "dimensions_of_bonding": 3, "is_polar": false, "nearest_neighbours_Å": {"Ga–Al": 2.56, "Sc–Al": 2.98, "La–Ga": 3.31}, "neighbours": {"La": "6 Ga at 3.31 Å, 6 Al at 3.32 Å and 2 Sc at 3.63 Å", "Sc": "6 Al at 2.98 Å, 6 Ga at 2.98 Å and 2 La at 3.63 Å", "Ga": "4 Al (3 at 2.56 and 1 at 3.05 Å), 3 Sc at 2.98 Å and 3 La at 3.31 Å", "Al": "4 Ga (3 at 2.56 and 1 at 3.05 Å), 3 Sc at 2.98 Å and 3 La at 3.32 Å"}, "shortest_distances_of_other_pairs_Å": {"Al–Al": 3.98, "Ga–Ga": 3.99}, "lowest_mixture_of_other_formulas": [{"formula": "ScAl2", "space_group": "Fd-3m", "share_of_atoms": 0.5, "formation_energy_eV_per_atom": -0.53, "structure_is_from": "the Materials Project"}, {"formula": "LaGa2", "space_group": "P6/mmm", "share_of_atoms": 0.5, "formation_energy_eV_per_atom": -0.819, "structure_is_from": "the Materials Project"}], "energy_above_that_mixture_meV_per_atom": 65}, "structure": {"cell": {"a": 4.44, "c": 7.254}, "sites": [["La", "1a", 0, 0, 0], ["Sc", "1b", 0, 0, 0.5], ["Ga", "2d", "1/3", "2/3", 0.2892], ["Al", "2d", "1/3", "2/3", 0.7101]], "relaxed_in": "r²SCAN", "before_relaxation": {"source": "a calculated one from the Alexandria database", "space_group": "P-3m1", "cell": {"a": 4.492, "c": 7.138}, "sites": [["La", "1a", 0, 0, 0], ["Sc", "1b", 0, 0, 0.5], ["Ga", "2d", "1/3", "2/3", 0.2876], ["Al", "2d", "1/3", "2/3", 0.7119]]}}, "notes_on_the_results": {"notes": ["DFT reaches this structure both by itself and after a learned potential has taken the relaxation's first steps. No distortion of lower symmetry was looked for, except any that an order of spins or orbitals brings, so the crystal may be unstable against one.", "The formation energy is relative to double hcp La, hcp Sc (ferromagnetic in r²SCAN, unlike the real metal; the moments lower that metal by about 40 meV per Sc atom), α-Ga and fcc Al.", "No lower state came from starting with parallel or opposed spins."]}, "run_times": {"relaxation_and_ground_state": ["The learned potential PET-MAD, first guess at the structure, which DFT may not use (6 atoms): 17 s on 4 vCPUs (Intel Xeon).", "r²SCAN single point, 8 runs: from 6 s (6 atoms, 288 k-points, light settings) to 14 s (12 atoms, 144 k-points, spin-polarised, light settings) on 4 vCPUs (AMD EPYC), summing to 74 s.", "r²SCAN single point, 2 runs (12 atoms, 144 k-points, spin-polarised, light settings): 6 to 7 s each on 16 vCPUs (AMD EPYC).", "r²SCAN relaxation, 2 runs (6 atoms, 375 k-points, spin-polarised, 7 steps): 10 to 11 s each on 16 vCPUs (AMD EPYC).", "r²SCAN relaxation, 2 runs (6 atoms): 8 s (144 k-points, 4 steps) and 10 s (375 k-points, 2 steps) on 4 vCPUs (AMD EPYC).", "r²SCAN single point with band energies (6 atoms, 450 k-points, bands at 237 k-points): 15 s on 4 vCPUs (AMD EPYC).", "Together these used 17 vCPU-minutes."]}}